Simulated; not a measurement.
{"formula": "Pu2Ni2Sn", "space_group": "P4/mbm", "property": "a calculation that gave no result", "of": {"calculation": "the Boltzmann equation for a magnet"}, "method": {"name": "An attempt at harmonic phonons and their coupling to each spin's electrons by linear response in PBEsol, without spin–orbit coupling, and then at the Boltzmann equation", "program": "dft"}, "notes": ["The remaining notes are on the crystal's structure and ground state.", "A partly filled 5f shell has several states in r²SCAN, and a calculation can end in one that is up to 0.1 eV per atom above the lowest, with another gap and another ranking of the magnetic orders. In our tests, r²SCAN's volumes for metals with moments on plutonium ran from 6% too small to 10% too large.", "The ground state's moments on plutonium are the spins alone, without the orbital moments that spin–orbit coupling brings. The real moments on plutonium, and their order, may be quite different, and in many such metals they vanish.", "DFT can miss strong correlation in the 5f bands of plutonium, so the real states at the Fermi level may be quite different.", "r²SCAN can give a metal moments that are too large, or that the real one lacks, and can choose the wrong order."], "caution": "The crystal's structure or ground state is in some doubt; see the notes after the results.", "structure": {"cell": {"a": 7.341, "c": 3.679}, "sites": [["Pu", "4g", 0.1785, 0.6785, 0], ["Ni", "4h", 0.3787, 0.8787, 0.5], ["Sn", "2b", 0, 0, 0.5]], "relaxed_in": "r²SCAN", "starting_structure": "a calculated one from the Materials Project"}, "ground_state": {"method": "r²SCAN", "program": "dft", "energy_above_hull_meV_per_atom": 33, "magnetic_order": "antiferromagnetic"}, "notes_on_the_results": {"notes": ["No value is given. The calculation needed more memory than a run is given here. For the linear response, the crystal was first relaxed again in PBEsol, where its volume is 5.6% smaller and its cell's proportions change by 8%. The moments within its atoms' spheres are within 1% of the ground state's. PBEsol treats the f electrons of Pu as ordinary band electrons, which is wrong where they are nearly localised.", "The remaining notes are on the crystal's structure and ground state.", "Learned potentials relaxed some other structures of this formula and put them higher, and DFT didn't calculate them, so one may still be lower.", "In its magnetic order, a distortion shifts atoms by up to 0.03 Å, which is averaged out in the structure that is given."]}, "run_times": {"this_calculation": ["PBEsol single point (20 atoms, 3×3×3 k-mesh, spin-polarised): 29 s on 4 vCPUs (Intel Xeon).", "PBEsol single point (20 atoms, 256 k-points, spin-polarised): 96 s on 16 vCPUs (Intel Xeon).", "PBEsol relaxation (20 atoms, 96 k-points, spin-polarised, 9 steps): 3.3 min on 16 vCPUs (Intel Xeon).", "PBEsol DFPT electron–phonon coupling with its ground state and Boltzmann resistivity, out of memory (20 atoms, 4×4×4 k-mesh, 2×2×2 q-mesh, spin-polarised): 19 h on 60 vCPUs (Intel Xeon).", "Together these used 1165 vCPU-hours."]}}